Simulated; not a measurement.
{"formula": "Rb3Zn2MnF9", "space_group": "P-3m1", "property": "refractive index and optical absorption", "method": {"name": "r²SCAN+U by independent particles, moved to HSE06's gap, without excitons, local fields, phonons or spin–orbit coupling", "program": "dft", "known_error": "We have no test on magnets, and in our tests on 54 other crystals with direct gaps over 1.2 eV, it missed the refractive index measured below the gap by 3% on average."}, "notes": ["In a magnet one shift for all transitions is crude, and those within an ion's own shell, which colour many such crystals, are missing.", "The onsets share the error of HSE06's gap. We have no test on such salts of divalent manganese, and in our tests on ten ionic halides without moments, to which it gave 4 to 6 eV, HSE06 was 1.1 to 2.6 eV narrower than the measured band gap.", "The remaining notes are on the crystal's structure and ground state.", "In our tests on five chlorides and bromides, the gap in r²SCAN with a U was up to 1.5 eV too narrow. We have tested no fluoride, whose gap may be several eV too narrow.", "r²SCAN+U can choose the wrong magnetic order, or give one to a crystal that really has none."], "values": {"refractive_index_at_long_wavelengths": 1.52, "electronic_permittivity": 2.31, "refractive_index_at_589_nm": 1.53, "birefringence_at_long_wavelengths": 0.0, "birefringence_at_589_nm": 0.0, "abbe_number": 82, "onset_of_direct_absorption_at_1_per_μm_eV": 6.15, "onset_above_band_gap_eV": 1.35, "onset_of_direct_absorption_at_10_per_μm_eV": 7.94, "direct_absorption_at_589_nm_per_μm": 0, "efficiency_of_an_ideal_solar_cell_0.5_μm_thick_by_direct_absorption_percent": 0.0}, "structure": {"cell": {"a": 5.869, "c": 7.191}, "sites": [["Rb", "1a", 0, 0, 0], ["Rb", "2d", "1/3", "2/3", 0.3318], ["Zn", "2d", "1/3", "2/3", 0.8371], ["Mn", "1b", 0, 0, 0.5], ["F", "3e", 0.5, 0, 0], ["F", "6i", 0.1701, 0.8299, 0.6715]], "relaxed_in": "r²SCAN+U (U = 1.7 eV on Mn)", "starting_structure": "a calculated one from the Alexandria database"}, "ground_state": {"method": "r²SCAN+U", "program": "dft", "energy_above_hull_meV_per_atom": 0, "magnetic_order": "antiferromagnetic"}, "notes_on_the_results": {"notes": ["Every transition is moved up by 1.14 eV, which makes the least direct gap 4.90 eV, as in HSE06. The band gap in HSE06 is 4.80 eV, and without phonons nothing is absorbed between the two.", "The transition across r²SCAN+U's least direct gap is forbidden or nearly so: its Kane energy 2|p|²/m is under 0.01 eV. The first transition at that point whose mean Kane energy is 1 eV or more lies 2.96 eV higher.", "Direct absorption that is under 1 per μm, but can still matter in a thick piece, begins at the least direct gap of 4.90 eV.", "Some polarisation reaches 1 per μm at 6.07 eV, and at 6.22 eV all of them do, a spread of 0.14 eV. By axis, it is first reached at 6.11 eV across c and 6.19 eV along c.", "Up to 12 eV, the mean ε₂, smoothed by 0.1 eV, has a peak of 1.7 at 10.1 eV."]}, "run_times": {"this_property": ["HSE06 single point with band energies (30 atoms, 16 k-points, bands at 4 k-points, spin-polarised): 2.2 min on 16 vCPUs (Intel Xeon).", "r²SCAN+U single point with independent-particle optics (30 atoms, 144 k-points, 230 bands, k·p interpolation between the k-points, spin-polarised): 3.5 min on 16 vCPUs (Intel Xeon).", "r²SCAN+U single point with independent-particle optics (30 atoms, 144 k-points, 1 k-point for the optics, 63 empty bands, spin-polarised): 78 s on 16 vCPUs (Intel Xeon).", "Together these used 1.9 vCPU-hours."]}}